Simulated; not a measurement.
{"formula": "TlInGe2Cl8", "space_group": "P-1", "property": "electric field gradients and quadrupole couplings", "method": {"name": "r²SCAN+rVV10", "program": "dft", "known_error": "In our tests on 74 crystals, 83 quadrupole couplings of various elements lay typically 10% from the measured ones, and within 25% four times in five, though small ones can be far off."}, "notes": ["The gradients are for atoms at rest. Vzz is the tensor's principal value of largest size. A coupling is the size of eQVzz/h, for the isotope's tabulated quadrupole moment Q (Stone, IAEA, INDC(NDS)-0833, 2021). A site's number counts its element's sites in the structure's order.", "Spin–orbit coupling is left out, which can move the gradients at and beside Tl and In. In our tests it moved some heavy elements' by next to nothing, and Bi's in Bi₂Se₃ by over half.", "We haven't compared a gradient at Tl with measurement, so the known error doesn't cover it.", "The remaining notes are on the crystal's structure and ground state.", "Without spin–orbit coupling, the gap in r²SCAN+rVV10 of a halide of Tl or Pb is typically about 10% too narrow."], "caution": "The crystal's structure or ground state is in some doubt; see the notes after the results.", "values": {"sites": {"Tl": {"Vzz_1e21_V_per_m2": 9.35, "asymmetry": 0.75}, "In": {"Vzz_1e21_V_per_m2": -20.7, "asymmetry": 0.13, "isotope": "115In", "quadrupole_coupling_size_MHz": 387, "highest_NQR_line_MHz": 64.4}, "Ge": {"Vzz_1e21_V_per_m2": -13.1, "asymmetry": 0.51, "isotope": "73Ge", "quadrupole_coupling_size_MHz": 62.0, "highest_NQR_line_MHz": 10.1}, "Cl1": {"Vzz_1e21_V_per_m2": 18.1, "asymmetry": 0.25, "Vzz_axis": "towards a neighbouring In", "isotope": "35Cl", "quadrupole_coupling_size_MHz": 35.8, "highest_NQR_line_MHz": 18.1}, "Cl2": {"Vzz_1e21_V_per_m2": 12.6, "asymmetry": 0.68, "Vzz_axis": "at 19° to its shortest bond (to Ge)", "isotope": "35Cl", "quadrupole_coupling_size_MHz": 24.9, "highest_NQR_line_MHz": 13.4}, "Cl3": {"Vzz_1e21_V_per_m2": 15.5, "asymmetry": 0.65, "Vzz_axis": "at 15° to its shortest bond (to Ge)", "isotope": "35Cl", "quadrupole_coupling_size_MHz": 30.6, "highest_NQR_line_MHz": 16.4}, "Cl4": {"Vzz_1e21_V_per_m2": 15.7, "asymmetry": 0.23, "Vzz_axis": "towards a neighbouring Ge", "isotope": "35Cl", "quadrupole_coupling_size_MHz": 30.9, "highest_NQR_line_MHz": 15.6}}}, "structure": {"cell": {"a": 6.108, "b": 6.627, "c": 8.761, "alpha": 75.77, "beta": 78.08, "gamma": 100.36}, "sites": [["Tl", "1a", 0, 0, 0], ["In", "1b", 0, 0, 0.5], ["Ge", "2i", 0.658, 0.4524, 0.2089], ["Cl", "2i", 0.1321, 0.7923, 0.3302], ["Cl", "2i", 0.014, 0.7022, 0.7599], ["Cl", "2i", 0.4157, 0.2379, 0.4647], ["Cl", "2i", 0.5575, 0.2355, 0.0586]], "relaxed_in": "r²SCAN+rVV10", "starting_structure": "a calculated one from the Alexandria database"}, "ground_state": {"method": "r²SCAN+rVV10", "program": "dft", "energy_above_hull_meV_per_atom": 64, "magnetic_order": "none"}, "notes_on_the_results": {"notes": ["By Löwdin's projections, Cl1's p orbital along the axis of Vzz holds 1.62 electrons, and the two across it 1.91 each on average; Cl3's p orbital along the axis of Vzz holds 1.58 electrons, and the two across it 1.88 each on average; Cl4's p orbital along the axis of Vzz holds 1.58 electrons, and the two across it 1.89 each on average. These counts move charge from anions to cations, so they compare only between sites with like neighbours, and to about 0.03 electron. In our tests such counts followed large changes of a gradient, but not always those of about 10%.", "The remaining notes are on the crystal's structure and ground state.", "The crystal's relaxation moved far from the starting structure."]}, "run_times": {"this_property": ["r²SCAN+rVV10 single point with electric field gradients (12 atoms, 140 k-points): 21 s on 16 vCPUs (Intel Xeon).", "r²SCAN+rVV10 single point (12 atoms, 140 k-points): 20 s on 16 vCPUs (Intel Xeon).", "Together these used 11 vCPU-minutes."]}}